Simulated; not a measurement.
{"formula": "LaMoO4Cl", "space_group": "P2_1/c", "property": "Bader charges", "method": {"name": "r²SCAN, with Bader's analysis of the density", "program": "our DFT code", "known_error": "In our tests on over 100 crystals, our DFT code's and VASP's mean charges of an element differed by 0.01 e in the median, and by about 0.3 e at most, in perchlorates, where our DFT code's match a calculation with all the electrons."}, "notes": ["Sites are numbered by element in the order of the structure's list, and are given only where an element's atoms differ by 0.05 e or more.", "A Bader charge is not an oxidation state: in a salt it's usually smaller, and in an alloy it also counts how the atoms share the space.", "Our own script averages the atoms' charges, and gives any maximum of the density on a bond between two like atoms of a non-metal or metalloid to those atoms.", "The remaining notes are on the crystal's structure and ground state.", "In a wide-gap oxide of Ti, V, Nb, Ta, Mo or W, the gap in r²SCAN is typically 0 to 15% below the measured edge of absorption, by our tests."], "caution": "The crystal's structure or ground state is in some doubt; see the notes after the results.", "values": {"mean_charges_e": {"La": 2.26, "Mo": 2.79, "O": -1.07, "Cl": -0.75}, "charges_of_unlike_sites_e": {"O1": -1.12, "O2": -1.1, "O3": -1.06, "O4": -1.01, "O5": -1.01, "O6": -1.07, "O7": -1.12, "O8": -1.1}, "mean_basin_volumes_Å3": {"La": 18.4, "Mo": 9.9, "O": 14.2, "Cl": 27.6}}, "structure": {"cell": {"a": 19.237, "b": 5.837, "c": 8.022, "beta": 90.04}, "sites": [["La", "4e", 0.1045, 0.199, 0.1273], ["La", "4e", 0.3956, 0.7002, 0.3781], ["Mo", "4e", 0.1789, 0.7477, 0.4127], ["Mo", "4e", 0.3212, 0.2435, 0.6618], ["O", "4e", 0.1332, 0.0175, 0.4012], ["O", "4e", 0.1357, 0.0101, 0.8462], ["O", "4e", 0.1728, 0.6857, 0.6282], ["O", "4e", 0.2321, 0.2402, 0.6205], ["O", "4e", 0.2681, 0.7337, 0.8741], ["O", "4e", 0.327, 0.1841, 0.8777], ["O", "4e", 0.3641, 0.5182, 0.651], ["O", "4e", 0.3673, 0.5095, 0.0969], ["Cl", "4e", 0.0117, 0.7393, 0.6244], ["Cl", "4e", 0.4882, 0.2401, 0.8727]], "relaxed_in": "r²SCAN", "starting_structure": "a calculated one from the Materials Project"}, "ground_state": {"method": "r²SCAN", "program": "our DFT code", "energy_above_hull_meV_per_atom": 0, "magnetic_order": "none"}, "notes_on_the_results": {"notes": ["The remaining notes are on the crystal's structure and ground state.", "Learned potentials relaxed some other structures of this formula and put them higher, and DFT didn't calculate them, so one may still be lower."]}, "run_times": {"this_property": ["Our DFT code, r²SCAN single point with Bader charges (56 atoms, 48 k-points): 52 s on 16 vCPUs (AMD EPYC)."]}}